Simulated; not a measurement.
{"formula": "Sr3Mg2P4", "space_group": "C2/m", "property": "orbital make-up of the electronic states", "method": {"name": "r²SCAN, with Löwdin's projections of the states", "program": "our DFT code", "known_error": "In our tests on 61 crystals, our DFT code and VASP agreed within 0.05 eV on a centre and 1 point on a share nine times in ten, but another choice of orbitals often changes a share by 10 to 60% of itself, and typically moves a centre by 0.1 eV, or by 0.3 for an early metal's d and 0.7 for a metal's p."}, "notes": ["Our DFT code projects the states on free atoms' orbitals, made orthogonal by Löwdin's method, and our own script averages over energy, so counts and shares are approximate.", "A shell's centre is the mean energy of the middle 80% of its filled states, over all its element's atoms, and its marks are the means around their 10% and 90% points. Its count includes its share of the bonds, so a formally empty shell has one too.", "Energies are from the valence-band top, and states are counted down to −17 eV. A shell may have gaps between its marks, so its centre is a mean and needn't be a level. Weight in a distant band can pull a mark far out, and the centre too.", "The shares of the highest filled and the lowest empty state are means over any states that are degenerate with them. Those within 0.3 eV can differ, since a flatter band nearby can outweigh that state.", "The rest of the states lies in shells that aren't named, such as most elements' outer s, or in no orbital, as between the atoms. Most metals' empty p shells aren't projected on, so their neighbours' counts and shares take in part of that weight.", "The empty d shell of Sr is projected on for the shares, and not for the counts.", "The d shell of Sr is wide enough to take in part of the neighbours' states, so its weight in the filled states can be too high."], "caution": "The crystal's structure or ground state is in some doubt; see the notes after the results.", "structure": {"cell": {"a": 16.018, "b": 4.337, "c": 6.852, "beta": 111.89}, "sites": [["Sr", "2a", 0, 0, 0], ["Sr", "4i", 0.1397, 0, 0.5598], ["Mg", "4i", 0.3249, 0, 0.0229], ["P", "4i", 0.207, 0, 0.1927], ["P", "4i", 0.4893, 0, 0.3266]], "relaxed_in": "r²SCAN", "starting_structure": "a calculated one from the Alexandria database"}, "values": {"filled_shells": {"P 3p": {"electrons_per_atom": 4.7, "centre_eV": -2.49, "lower_mark_eV": -4.2, "upper_mark_eV": -1.0}}, "shares_within_0.3_eV_of_the_valence_band_top_percent": {"P 3p": 84, "Sr 4d": 13, "the rest": 3}, "shares_within_0.3_eV_of_the_conduction_band_bottom_percent": {"Sr 4d": 50, "P 3p": 28, "the rest": 22}, "shares_of_the_highest_filled_state_percent": {"P 3p": 91, "Sr 4d": 6, "the rest": 3}, "shares_of_the_lowest_empty_state_percent": {"Sr 4d": 54, "P 3p": 25, "the rest": 22}}, "ground_state": {"method": "r²SCAN", "program": "our DFT code", "energy_above_hull_meV_per_atom": 47, "magnetic_order": "none"}, "notes_on_the_results": {"notes": ["The remaining notes are on the crystal's structure and ground state.", "In r²SCAN, a gap as narrow as this crystal's is often half the real one, or less."]}, "run_times": {"this_property": ["Our DFT code, r²SCAN single point with density of states, 2 runs (9 atoms, 245 k-points, 1,521-point k-mesh for the density of states): 42 to 46 s each on 16 vCPUs (Intel Xeon).", "Of these, the runs added for the analysis of the shells (methods run: r²SCAN) used 12 vCPU-minutes.", "Of these, the runs added for the analysis of the band edges (methods run: r²SCAN) used 11 vCPU-minutes.", "A calculation may also rest on runs that weren't added for it."]}}